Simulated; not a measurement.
{"formula": "PrBS3", "space_group": "Pna2_1", "property": "lattice thermal conductivity", "of": {"temperature_K": 600}, "method": {"name": "the phonons' Boltzmann equation with three-phonon, four-phonon and isotope scattering, and wave-like tunnelling between branches, on forces from r²SCAN", "program": "Our DFT code, phono3py 4.13 and FourPhonon 1.3, with our own scripts for the force constants", "known_error": "In our test of r²SCAN near 300 K on 7 crystals with such strongly damped phonons, it was typically a factor of 1.4 from the measured value, and mostly too low."}, "notes": ["The conductivity is a mean over directions, for the perfect lattice as it is at 0 K, whether or not that survives to this temperature.", "The force constants were fitted to the forces in 70 randomly displaced supercells, with Born charges found by perturbation theory in our DFT code with r²SCAN.", "The strongest bonds set the cubic forces' share, which says little of a loosely held atom.", "The carriers' medians are weighted by the heat that each mode carries, and that of the free path needn't be the product of the other two. These medians follow whichever modes still carry the heat, so more scattering can raise them.", "Branches are counted from the lowest at each wavevector.", "The phonons' mesh has 315 wavevectors, and a listed mode's share of the heat is that of all its equivalent wavevectors together. The modes nearest Γ also stand for the longer waves that the mesh misses, so their shares, and those of the lowest frequencies, depend on the mesh. The four-phonon rates are sampled at random, so the lifetime and share of a mode that is scattered mostly that way can be far off.", "Tunnelling between branches is in the conductivity, and is left out of the shares of the heat and of the medians.", "The 4f levels of Pr, which scatter phonons and hold heat in a real crystal, are left out.", "An element's sites are numbered in the order in which the structure lists them.", "Wavevectors q are in the reciprocal axes of the conventional cell.", "Our tests of these vibrations against measurement had no crystal with a partly filled 4f shell in the core.", "The remaining notes are on the crystal's structure and ground state.", "Pr is calculated as trivalent, with its 4f electrons held in the core, so their moment and levels are left out. Its PAW file is pslibrary's, regenerated with an added f projector that was set by agreement with VASP.", "The gap in r²SCAN is usually too narrow, but the 4f levels that are left out, above all Pr's and Tb's, can really lie inside a wide gap, and make the real one narrower still."], "caution": "Some of these results are doubtful; see the notes after them.", "values": {"conductivity_W_per_m_K": 0.84, "conductivity_by_axis_W_per_m_K": {"a": 0.68, "b": 0.74, "c": 1.1}, "isotopically_pure_conductivity_W_per_m_K": 0.85, "conductivity_in_100_nm_grains_W_per_m_K": 0.73, "conductivity_by_axis_within_one_100_nm_grain_W_per_m_K": {"a": 0.58, "b": 0.65, "c": 0.95}, "frequency_below_which_heat_is_carried_in_100_nm_grains_cm-1": {"50%": 44, "90%": 118}, "percent_of_heat_by_the_lowest_three_branches_in_100_nm_grains": 74, "lattice_thermal_diffusivity_mm2_per_s": 0.45, "isochoric_heat_capacity_MJ_per_m3_K": 1.87, "heat_carriers": {"median_free_path_nm": 13, "median_speed_km_per_s": 2.6, "median_lifetime_ps": 4.4, "percent_of_heat_capacity_that_carries_half_the_heat": 0.36}, "frequency_below_which_heat_is_carried_cm-1": {"50%": 41, "90%": 102}, "percent_of_heat_by_frequency_cm-1": {"0 to 20": 11, "20 to 40": 35, "40 to 60": 30, "60 to 80": 9, "80 to 100": 4, "100 to 120": 2, "120 to 140": 2, "140 to 160": 1, "over 160": 5}, "percent_of_heat_by_branch": {"1": 22, "2": 29, "3": 28, "4": 2, "5": 3, "6": 1, "7 to 60": 15}, "modes_that_carry_the_most_heat": [{"branch": 3, "at": "q = (0, 0, 1/5)", "equivalent_wavevectors": 2, "frequency_cm-1": 37, "speed_km_per_s": 4.8, "lifetime_ps": 10, "percent_of_heat": 5.3}, {"branch": 3, "at": "q = (1/7, 0, 1/5)", "equivalent_wavevectors": 4, "frequency_cm-1": 48, "speed_km_per_s": 4.5, "lifetime_ps": 6.4, "percent_of_heat": 4.5}, {"branch": 3, "at": "q = (1/7, 1/9, 1/5)", "equivalent_wavevectors": 8, "frequency_cm-1": 56, "speed_km_per_s": 4.3, "lifetime_ps": 3.6, "percent_of_heat": 4.0}, {"branch": 2, "at": "q = (0, 1/9, 0)", "equivalent_wavevectors": 2, "frequency_cm-1": 20, "speed_km_per_s": 3.2, "lifetime_ps": 21, "percent_of_heat": 3.8}, {"branch": 3, "at": "q = (1/7, 0, 0)", "equivalent_wavevectors": 2, "frequency_cm-1": 25, "speed_km_per_s": 4.0, "lifetime_ps": 13, "percent_of_heat": 3.6}, {"branch": 2, "at": "q = (0, 0, 1/5)", "equivalent_wavevectors": 2, "frequency_cm-1": 23, "speed_km_per_s": 3.0, "lifetime_ps": 17, "percent_of_heat": 3.6}, {"branch": 3, "at": "q = (0, 1/9, 1/5)", "equivalent_wavevectors": 4, "frequency_cm-1": 48, "speed_km_per_s": 4.5, "lifetime_ps": 4.7, "percent_of_heat": 3.4}, {"branch": 2, "at": "q = (1/7, 0, 0)", "equivalent_wavevectors": 2, "frequency_cm-1": 19, "speed_km_per_s": 2.9, "lifetime_ps": 17, "percent_of_heat": 2.7}], "heat_capacity_weighted_anharmonic_linewidth_percent_of_frequency": 5.5, "cubic_forces_at_classical_thermal_displacements_percent_of_harmonic": 23, "four_phonon_percent_of_heat_carrying_phonons_scattering": 15, "tunnelling_percent_of_conductivity": 28}, "structure": {"cell": {"a": 7.676, "b": 6.034, "c": 8.99}, "sites": [["Pr", "4a", 0.1144, 0.0713, 0], ["B", "4a", 0.146, 0.5963, 0.1715], ["S", "4a", -0.0017, 0.4039, 0.5133], ["S", "4a", 0.1725, 0.8348, 0.2937], ["S", "4a", 0.2041, 0.8665, 0.7022]], "relaxed_in": "r²SCAN", "starting_structure": "a measured one from the Crystallography Open Database"}, "ground_state": {"method": "r²SCAN", "program": "our DFT code", "energy_above_hull_meV_per_atom": 0, "magnetic_order_without_4f_moments": "none"}, "notes_on_the_results": {"notes": ["The conductivity would be 15% higher without four-phonon scattering, and unchanged in the relaxation-time approximation.", "Our own correction for the longest sound waves, which phono3py's mesh samples poorly, gives 14% of the conductivity.", "The grains' walls are taken to scatter every phonon. The conductivity in grains includes 0.24 W/(m K) of tunnelling, which was calculated again with the walls' scattering added to the modes' widths. The values by axis within one grain include tunnelling.", "Tunnelling isn't calculated again for the mean values without four-phonon scattering and with one isotope of each element, but is held at 0.24 W/(m K).", "By the fitted force constants, the lowest optical mode at Γ is 73 cm⁻¹, with 92% of its kinetic energy on Pr; and the lowest mode of the waves that double the cell, at q = (1/2, 1/2, 0), is 46 cm⁻¹, with 70% of its kinetic energy on Pr and 28% on S (11% on S3 and 11% on S1). A mode can be low because its atoms are heavy, so these shares needn't show which atom is held most loosely.", "At 600 K its phonons are strongly damped. Heat then also shifts their frequencies, which is left out, and can change the value by a third or more.", "A separate calculation of its harmonic spectrum, by frozen waves, found no imaginary mode at its own wavevectors."]}, "run_times": {"this_property": ["Drawing of randomly displaced supercells: 2 s on 4 vCPUs (AMD EPYC).", "Our DFT code, r²SCAN single point, 74 runs: from 7 s (60 atoms, 6 k-points) to 37 s (100 atoms, 9 k-points) on 16 vCPUs (AMD EPYC), summing to 21 min.", "Our DFT code, r²SCAN DFPT permittivity and Born charges with their ground state (20 atoms, 54 k-points, 96-point k-mesh for the field's response in a reduced basis): 2.6 min on 16 vCPUs (AMD EPYC).", "phono3py and FourPhonon, phonon Boltzmann transport with three-phonon scattering and randomly sampled four-phonon processes, after a fit of force constants to given forces (20 atoms, 315 three-phonon q-points): 5.1 min on 16 vCPUs (AMD EPYC).", "Together these used 7.8 vCPU-hours."]}}